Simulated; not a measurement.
{"formula": "Na3Ag3MnCl8", "space_group": "R-3m", "property": "effective masses", "method": {"name": "r²SCAN+U without spin–orbit coupling or phonons, as the bare bands' conductivity masses, averaged over each edge's carriers at 300 K", "program": "The DFT code and BoltzTraP2 26.3.1"}, "notes": ["A carrier's mass is the harmonic mean over directions.", "The distance to the next band is the least at one k-point, among the states within 0.1 eV of the edge.", "The masses are averaged over magnetic domains.", "The moments are held in their order, which a real crystal may have lost at 300 K. Another order, even of nearly the same energy, can halve or double a heavy mass.", "These masses can depend strongly on the U, and with the same U two codes differed by a quarter in one of our tests. Real carriers in such a crystal may hop as small polarons, which are left out.", "The remaining notes are on the crystal's structure and ground state.", "In our tests on five chlorides and bromides, the gap in r²SCAN with a U was up to 1.5 eV too narrow.", "r²SCAN+U can choose the wrong magnetic order, or give one to a crystal that really has none."], "caution": "Some of these results are doubtful; see the notes after them.", "structure": {"cell": {"a": 7.855, "c": 19.307}, "sites": [["Na", "9d", 0.5, 0, 0.5], ["Ag", "9e", 0.5, 0, 0], ["Mn", "3a", 0, 0, 0], ["Cl", "6c", 0, 0, 0.2506], ["Cl", "18h", 0.1542, 0.8458, 0.0766]], "relaxed_in": "r²SCAN+U (U = 1.7 eV on Mn)", "starting_structure": "a calculated one from the Alexandria database"}, "values": {"electron_mass_mₑ": 0.4, "electron_masses_by_direction_mₑ": {"in the ab plane": 0.39, "along c": 0.44}, "electron_density_of_states_mass_mₑ": 0.4, "effective_density_of_conduction_states_at_300_K_per_cm3": 6.3e+18, "distance_to_the_next_conduction_band_of_its_spin_eV": 0.99, "hole_mass_mₑ": 4.7, "hole_masses_by_direction_mₑ": {"in the ab plane": 3.8, "along c": 8.6}, "hole_density_of_states_mass_mₑ": 10, "effective_density_of_valence_states_at_300_K_per_cm3": 8e+20, "distance_to_the_next_valence_band_of_its_spin_eV": 0.0}, "ground_state": {"method": "r²SCAN+U", "program": "dft", "energy_above_hull_meV_per_atom": 8, "magnetic_order": "antiferromagnetic", "kind_of_order_is_decided_in_this_method": false}, "notes_on_the_results": {"notes": ["Two bands of one spin meet at the valence top, to within 5 meV.", "The magnetic cell is twice as large as the crystal's primitive cell. That folds the bands, so the next band can be the same one, brought from another wavevector.", "The remaining notes are on the crystal's structure and ground state.", "The magnetic order is undecided, since the lowest states are too close to rank with confidence. The spins lie 7.9 Å or more apart and hardly couple, so they would be paramagnetic at all but the lowest temperatures."], "on_the_method": {"known_error": "We have no test on magnets or on bands as narrow as its holes', whose masses depend strongly on the functional and the U, and whose real carriers often hop as small polarons."}}, "run_times": {"this_property": ["r²SCAN+U single point with band energies, 9 runs (30 atoms, 64 k-points, spin-polarised): from 69 s (bands at 176 k-points) to 3.7 min (bands at 160 k-points) on 16 vCPUs, summing to 24 min.", "BoltzTraP2, band interpolation and Boltzmann transport (30 atoms, 30 bands, 578 irreducible k-points): 14 s on 4 vCPUs (AMD EPYC).", "Together these used 6.4 vCPU-hours."]}}